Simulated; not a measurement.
{"formula": "Hg", "space_group": "Im-3m", "property": "orbital make-up of the electronic states", "method": {"name": "r²SCAN, with Löwdin's projections of the states", "program": "our DFT code", "known_error": "In our tests on 61 crystals, our DFT code and VASP agreed within 0.05 eV on a centre and 1 point on a share nine times in ten, but another choice of orbitals often changes a share by 10 to 60% of itself, and typically moves a centre by 0.1 eV, or by 0.3 for an early metal's d and 0.7 for a metal's p."}, "notes": ["Our DFT code projects the states on free atoms' orbitals, made orthogonal by Löwdin's method, and our own script averages over energy, so counts and shares are approximate.", "A shell's centre is the mean energy of the middle 80% of its filled states, over all its element's atoms, and its marks are the means around their 10% and 90% points. Its count includes its share of the bonds, so a formally empty shell has one too.", "Energies are from the Fermi level, and states are counted down to −17 eV. A shell may have gaps between its marks, so its centre is a mean and needn't be a level. Weight in a distant band can pull a mark far out, and the centre too.", "Densities of states are of both spins, and are converged to about 5%, except beside narrow peaks and in dips. Those at the Fermi level are averaged over about 0.1 eV, so beside a steep edge they take in its tail.", "These states are calculated without spin–orbit coupling, which would split Hg 5d."], "caution": "Some of these results are doubtful; see the notes after them.", "values": {"filled_shells": {"Hg 5d": {"electrons_per_atom": 10.0, "centre_eV": -6.82, "lower_mark_eV": -7.5, "upper_mark_eV": -6.2}}, "states_at_the_fermi_level_per_eV_per_atom": 0.19, "mean_states_per_eV_per_atom_in_ranges_from_the_fermi_level": {"−1.5 to 0 eV": 0.26, "−0.3 to 0 eV": 0.17, "0 to 0.3 eV": 0.2, "0 to 1.5 eV": 0.28}, "shares_at_the_fermi_level_percent": {"Hg 5d": 1, "the rest": 99}, "states_at_the_fermi_level_per_eV_per_atom_of_its_element": {"Hg 5d": 0.002}}, "structure": {"cell": {"a": 3.78}, "sites": [["Hg", "2a", 0, 0, 0]], "relaxed_in": "r²SCAN", "starting_structure": "a calculated one from the Materials Project"}, "ground_state": {"method": "r²SCAN", "program": "our DFT code", "energy_above_hull_meV_per_atom": 0, "magnetic_order": "none"}, "notes_on_the_results": {"notes": ["Within 1.5 eV of the Fermi level the density of states, per eV and atom and averaged over about 0.1 eV, is highest (0.59) at the lower end of that range. Within 1.5 eV of the Fermi level it is lowest (0.14) at −0.60 eV.", "The rest of the states lies in shells that aren't named, such as most elements' outer s, or in no orbital, as between the atoms. At the Fermi level it is so large that the named shells are a poor description. Most metals' empty p shells aren't projected on, so their neighbours' counts and shares take in part of that weight.", "The remaining notes are on the crystal's structure and ground state.", "The crystal's relaxation began in space group I-42d with 4 atoms in the primitive cell, and ended within 0.03 Å of the higher symmetry of space group Im-3m."]}, "run_times": {"this_property": ["Our DFT code, r²SCAN single point with density of states (1 atom, 13×13×13 k-mesh, 24×24×24 k-mesh for the density of states): 5 s on 4 vCPUs (AMD EPYC)."]}}